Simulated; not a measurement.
{"formula": "Ba3Hf2O7", "space_group": "I4/mmm", "property": "dielectric response", "method": {"name": "r²SCAN perturbation theory, at 0 K", "program": "dft", "known_error": "In our tests against measurements, in r²SCAN, electronic permittivities under 5, in transition metals' compounds, were typically 10% off (4 crystals), and static ones from 20 to 40 were 16% off (20, mostly measured at room temperature)."}, "notes": ["The indices and the reflectance, at normal incidence, hold well below the gap and above the vibrations, and the polarisability is by Clausius and Mossotti's relation. A single permittivity is a mean over directions, and the single index and the reflectance follow from the mean electronic permittivity. The principal indices are listed lowest first, and the birefringence is their spread.", "Tensors have x along a and y in the plane of a and b, and a Born tensor is that of the atom at its site's listed position, with a row for each direction of the field. An element's sites are numbered in the structure's order.", "The listed frequencies are harmonic, at Γ and transverse, with each degenerate set given once. Stability away from Γ wasn't calculated.", "The values leave out spin–orbit coupling.", "The remaining notes are on the crystal's structure and ground state.", "The gap in r²SCAN is typically 20 to 30% too narrow, by our tests."], "structure": {"cell": {"a": 4.174, "c": 21.812}, "sites": [["Ba", "2a", 0, 0, 0], ["Ba", "4e", 0, 0, 0.1861], ["Hf", "4e", 0, 0, 0.4032], ["O", "2b", 0, 0, 0.5], ["O", "4e", 0, 0, 0.3078], ["O", "8g", 0, 0.5, 0.0958]], "relaxed_in": "r²SCAN", "starting_structure": "a calculated one from the Materials Project"}, "values": {"static_permittivity": 30.1, "electronic_permittivity": 4.16, "ionic_permittivity": 26.0, "refractive_index": 2.04, "principal_refractive_indices": [2.036, 2.036, 2.048], "birefringence": 0.012, "reflectance_below_the_gap": 0.117, "electronic_polarisability_Å3_per_formula_unit": 23.3, "static_permittivity_tensor": [[34.4, 0, 0], [0, 34.4, 0], [0, 0, 21.6]], "electronic_permittivity_tensor": [[4.15, 0, 0], [0, 4.15, 0], [0, 0, 4.19]], "born_charges_e": [{"site": "Ba1", "mean": 2.72, "tensor": [[2.76, 0, 0], [0, 2.76, 0], [0, 0, 2.65]]}, {"site": "Ba2", "mean": 2.69, "tensor": [[2.55, 0, 0], [0, 2.55, 0], [0, 0, 2.99]]}, {"site": "Hf", "mean": 5.54, "tensor": [[5.66, 0, 0], [0, 5.66, 0], [0, 0, 5.31]]}, {"site": "O1", "mean": -2.8, "tensor": [[-2.04, 0, 0], [0, -2.04, 0], [0, 0, -4.32]]}, {"site": "O2", "mean": -2.64, "tensor": [[-2.1, 0, 0], [0, -2.1, 0], [0, 0, -3.72]]}, {"site": "O3", "mean": -2.78, "tensor": [[-4.43, 0, 0], [0, -2.03, 0], [0, 0, -1.87]]}], "infrared_active_frequencies_cm-1": [80, 108, 126, 139, 177, 218, 257, 267, 463, 525, 673], "permittivity_that_each_adds": [0.05, 7.9, 1.49, 0.44, 7.09, 4.28, 0.08, 3.46, 0.39, 0.8, 0.01], "other_optical_frequencies_cm-1": [64, 109, 131, 154, 202, 229, 247, 262, 409, 519, 549], "highest_polar_longitudinal_frequency_cm-1": 685}, "ground_state": {"method": "r²SCAN", "program": "dft", "energy_above_hull_meV_per_atom": 0, "magnetic_order": "none"}, "notes_on_the_results": {"notes": ["Of the 26.0 that the ions add to the mean permittivity, 7.90 comes from the vibration at 108 cm⁻¹ (kinetic energy 53% Ba, 26% Hf and 22% O), 7.09 from that at 177 cm⁻¹ (76% O and 22% Hf) and 4.28 from that at 218 cm⁻¹ (90% O). The polar vibrations' mean frequency, weighted by what each adds and taken over inverse squares, is 149 cm⁻¹.", "The lowest optical vibration's kinetic energy is 56% Ba and 38% Hf, and the highest one's 99% O.", "The structure's symmetry forbids piezoelectricity."]}, "run_times": {"this_property": ["r²SCAN DFPT Γ-point phonons, permittivity and Born charges with their ground state (12 atoms, 64 k-points, 128-point k-mesh for the field's response in a reduced basis): 2.6 min on 16 vCPUs (AMD EPYC)."]}}